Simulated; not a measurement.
{"formula": "ZnO", "space_group": "R3m", "property": "relaxed structure and formation energy", "method": {"name": "r²SCAN", "program": "dft", "known_error": "On oxides and halides in our tests, it missed measured formation enthalpies by 0.07 eV per atom and volumes by 1% on average. Its competing phases and elements may have used one too. Put on one zero, their energies agreed within 0.13 meV per atom in nine of ten, but about one magnetic run in fifty ended in another state."}, "notes": ["A learned potential took the relaxation's first steps, and DFT finished it. No distortion of lower symmetry was looked for, except any that an order of spins or orbitals brings, so the crystal may be unstable against one.", "The hull is built from a list of measured and predicted phases of these elements, in the same method. Most of those were relaxed by a learned potential and then loosely by DFT, which in a few left the potential's cell as it was.", "A label such as Zn1 counts that element's sites, in the structure's order.", "The formation energy is relative to hcp Zn and O₂ molecules.", "The gap of an oxide of Zn, Cd, In or tetravalent Sn in r²SCAN is often half the real one."], "structure": {"cell": {"a": 3.229, "c": 23.531}, "sites": [["Zn", "3a", 0, 0, 0], ["Zn", "3a", 0, 0, 0.2221], ["Zn", "3a", 0, 0, 0.4444], ["O", "3a", 0, 0, 0.0839], ["O", "3a", 0, 0, 0.3062], ["O", "3a", 0, 0, 0.5283]], "relaxed_in": "r²SCAN", "before_relaxation": {"source": "a calculated one from the Open Quantum Materials Database", "space_group": "R3m", "cell": {"a": 3.255, "c": 23.64}, "sites": [["Zn", "3a", 0, 0, 0], ["Zn", "3a", 0, 0, 0.2221], ["Zn", "3a", 0, 0, 0.4442], ["O", "3a", 0, 0, 0.084], ["O", "3a", 0, 0, 0.3062], ["O", "3a", 0, 0, 0.5284]]}}, "values": {"formation_energy_eV_per_atom": -1.633, "energy_above_hull_meV_per_atom": 0, "cohesive_energy_eV_per_atom": 3.79, "band_gap_eV": 1.2, "gap_is_direct": true, "least_direct_gap_eV": 1.2, "density_g_per_cm3": 5.72, "volume_Å3_per_atom": 11.8, "magnetic_order": "none", "dimensions_of_bonding": 3, "is_polar": true, "nearest_neighbours_Å": {"Zn–O": 1.97}, "neighbours": {"Zn1": "4 O at 1.97 Å [ZnO₄ tetrahedron]", "Zn2": "4 O (3 at 1.97 and 1 at 1.98 Å) [ZnO₄ tetrahedron]", "Zn3": "4 O at 1.97 Å [ZnO₄ tetrahedron]", "O1": "4 Zn at 1.97 Å", "O2": "4 Zn (3 at 1.97 and 1 at 1.98 Å)", "O3": "4 Zn at 1.97 Å"}, "shortest_distances_of_other_pairs_Å": {"Zn–Zn": 3.21}, "lowest_mixture_of_other_formulas": [{"formula": "ZnO2", "space_group": "Pa-3", "share_of_atoms": 0.75, "formation_energy_eV_per_atom": -0.887, "structure_is_from": "the Materials Project"}, {"formula": "Zn", "share_of_atoms": 0.25}], "energy_above_that_mixture_meV_per_atom": -968}, "measured": ["Measured on ZnO (phase not stated): band gap 3.37 eV (intrinsic ZnO).", "Measured on ZnO (P63mc): band gap 3.44 eV (0 K, direct).", "Measured on ZnO (P63mc): band gap 3.37 eV (300 K).", "Measured on ZnO (P63mc): band gap 3.2 eV (bulk).", "Measured on ZnO (P63mc): band gap 3.35 eV (300 K).", "Measured on ZnO (P63mc): band gap 3.37 eV (powder, 10 K, photoluminescence).", "Measured on ZnO (P63mc): cohesive energy 173.8 kcal/mol, or 3.768 eV per atom (atomization energy per formula unit).", "Measured on ZnO (P63mc): cohesive energy 173.8 kcal/mol (atomization energy per formula unit).", "Measured on ZnO (hexagonal, P63mc): cohesive energy 724 kJ/mol (atomization energy at 0 K).", "Measured on ZnO (hexagonal (6mm), P63mc): density 5.68 g/cm³ (single crystal).", "Measured on ZnO (P63mc): density 5.606 g/cm³ (bulk).", "Measured on ZnO (zincite, P63mc): density 5.7 g/cm³.", "Measured on ZnO (wurtzite, P63mc): formation enthalpy -350.5 kJ/mol, or -1.816 eV/atom (298.15 K).", "Measured on ZnO (phase not stated): formation enthalpy -84 kcal/mol (fused).", "Measured on ZnO (P63mc): formation enthalpy -348 kJ/mol (298 K).", "Measured on ZnO (P63mc): volume 11.90 Å³/atom (298 K, diffraction).", "Measured on ZnO (P63mc): volume 11.80 Å³/atom (diffraction)."], "notes_on_the_results": {"notes": ["Through its 4 O, each Zn shares corners with 12 Zn (Zn–O–Zn 109 to 110°).", "Another structure of this formula, a measured one (COD 2300450) in space group P6_3mc, lies 3 meV per atom below the crystal, which counts as a tie, and has nearly the same volume.", "No moments survive from a start with parallel spins.", "The band gap is direct, at Γ."]}, "run_times": {"relaxation_and_ground_state": ["The learned potential PET-MAD, first guess at the structure, which DFT may not use (6 atoms): 13 s on 4 vCPUs (AMD EPYC).", "r²SCAN single point, 2 runs (6 atoms): 7 s (144 k-points, spin-polarised) and 7 s (675 k-points) on 4 vCPUs (AMD EPYC).", "r²SCAN relaxation (6 atoms, 144 k-points, 4 steps): 6 s on 4 vCPUs (AMD EPYC).", "r²SCAN single point with band energies, 2 runs (6 atoms, 144 k-points): 5 s (bands at 3 k-points) and 8 s (bands at 88 k-points) on 4 vCPUs (AMD EPYC).", "Together these used 3.1 vCPU-minutes."]}}